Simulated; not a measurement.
{"material": "amorphous SiO₂/largely crystalline HfO₂ with an oxide layer of 50% Sc and 50% Tc", "family": "dipole layers between amorphous silica and largely crystalline hafnia", "design": {"dopant": "Sc", "codopant": "Tc", "share": 50}, "added_cations_1e14_per_cm2": {"Sc": 3.63, "Tc": 3.63}, "method": "Learned potentials made this structure. NEP89 quenched the two films, and PET-MAD relaxed them, and then, with every mass set to 25 u, melted the middle of the stack at 5000 K, held it at 3200 K for 4.5 ps, cooled it to 1400 K in 9 ps and then to 100 K, and relaxed it. r²SCAN at 500 eV (PAW, Γ point, dipole correction) then relaxed it for up to 12 steps, towards 0.12 eV/Å. Atoms tagged 0 stayed where the potentials put them, and those tagged 2 moved as one body. The undoped stacks' and crystalline oxides' values were calculated beforehand in the DFT code, with the same PAW files. A threshold shift is the vacuum step of a blank, which is the same stack with a layer of HfO₂, less this stack's. In trials with Tc alone, no chain of bonds joined the silica to the hafnia in 8 of 11 cells. The shift of such a cell is that of two separate faces with the oxide between them, and not of a bonded gate stack.", "check_against_measurements": "This method missed its check: for six elements, differences between mean shifts were 0.32 V off, where 0.25 was allowed and predicting no change gives 0.44. That supports a large change's direction, and not its size. The other quantities are unchecked. Measured with Sc alone, in other stacks: −0.05 V for a whole film of its oxide, with fixed charge taken out (Adachi et al., ECS Transactions 11(4), 157, 2007). No measured shift was compared for Tc.", "limits": "There is no silicon channel, gate metal or fixed charge, and the layer was put at the interface by hand. The potentials have no explicit long-range electrostatics. PET-MAD's energies favour large dipoles more than r²SCAN's do, so it probably exaggerates differences between layers. The slab's free faces can set its gap. The melt's height is fixed by an assumed volume for each oxide, which the added thickness mostly repeats.", "note": "This is one small glass. Its step scatters from glass to glass by 0.6 to 1.2 V, depending on the layer, so only the mean of many is a prediction. A state's shares are as the DFT code divides it among the atoms, and another division would give other shares.", "zero_of_the_shifts": "The blank only adds HfO₂ to HfO₂, which should shift nothing, yet its vacuum step lies 0.26 ± 0.05 V from that of the stack with no layer, for an unknown cause. So the zero of these shifts is unsure by about that much, and those from the blank were mostly more negative than the measured ones. This layer's mean shift is negative from the blank and positive from the stack with no layer, so the calculation doesn't show which way it moves a threshold.", "threshold_shift_of_all_cells_V": {"mean": -0.241, "standard_error": 0.084, "cells": 105, "mean_from_the_stack_with_no_layer": 0.039}, "r2SCAN": {"vacuum_step_hafnia_less_silica_eV": -1.021, "slab_gap_eV": 0.505, "highest_filled_state_shares": {"Si": 0.0, "O": 0.95, "Hf": 0.05, "Tc": 0.0, "Sc": 0.0}, "lowest_empty_state_shares": {"Si": 0.01, "O": 0.48, "Hf": 0.02, "Tc": 0.49, "Sc": 0.0}, "threshold_shift_V": -0.954, "largest_force_left_eV_per_angstrom": 0.181, "dopants": {"Sc": {"effective_coordination_number": 4.43, "oxygen_bond_angstrom": 2.045, "share_of_its_oxygens_on_Si": 0.47, "share_of_its_oxygens_on_Hf": 0.35}, "Tc": {"effective_coordination_number": 4.2, "oxygen_bond_angstrom": 1.748, "share_of_its_oxygens_on_Si": 0.17, "share_of_its_oxygens_on_Hf": 0.39}}, "Si_O_Si_bridges": 43, "oxygens_on_one_Si": 10, "O_O_bonds": 0}, "structure_from_the_learned_potentials": {"cell_angstrom": [10.5, 10.5, 31.0], "elements": "Si Si O O O Si O Si Si O O Si O O Si O O O O O O Si O O Si Si Si Si O O O Si O O O O Si O Si O O O O O Si O O O Si O O Si O Si O O Si O O O Si O Si O O O O O Si O Si O O O O Hf O Hf O Hf O O Hf O Hf Hf O O Hf O O O Hf O Hf O Hf O O O Hf O Hf O Hf Hf O Hf O O O O O O O O O O O O Hf O O O O Hf Hf O O Hf O O O Hf Hf Hf O Hf O O Hf O O O O O O O Tc Sc O O O Sc O O O O O O O O O O Tc O Tc O Sc Sc O Tc", "tags": "0110110001000111101101101011110110011101111111001001001110100000110001002121111122221222211212122111112211122121112121212212121212222122211122111111111111111111111111111111", "positions_angstrom": [[5.265, 9.789, 6.445], [7.485, 5.865, 9.52], [1.115, 4.1, 13.798], [4.364, 3.748, 6.85], [8.608, 5.37, 10.607], [1.664, 5.209, 12.703], [2.082, 4.79, 7.5], [4.171, 7.804, 8.458], [0.012, 1.104, 7.172], [6.482, 8.797, 15.068], [4.382, 6.175, 8.178], [0.307, 8.926, 6.18], [2.952, 1.602, 7.655], [2.884, 9.353, 12.141], [9.241, 9.218, 11.319], [9.188, 0.325, 11.005], [7.267, 6.419, 14.6], [5.263, 8.869, 7.822], [0.065, 1.303, 12.972], [10.343, 8.839, 12.418], [6.665, 4.502, 8.97], [6.316, 8.266, 11.37], [1.79, 2.916, 9.412], [0.81, 10.486, 6.283], [5.979, 7.386, 14.296], [8.231, 9.89, 6.417], [0.213, 4.018, 15.167], [7.729, 4.891, 14.418], [6.872, 2.789, 10.877], [10.17, 3.537, 18.315], [0.596, 0.721, 8.67], [6.852, 2.899, 12.48], [9.662, 2.978, 11.134], [3.448, 6.298, 5.809], [4.139, 8.991, 5.519], [7.346, 4.378, 12.966], [3.67, 9.561, 10.771], [3.251, 4.818, 12.631], [2.056, 1.378, 8.988], [6.899, 4.012, 15.581], [9.428, 8.342, 9.958], [5.73, 7.569, 12.724], [6.533, 7.054, 10.227], [2.863, 2.263, 12.501], [9.962, 4.459, 10.558], [5.315, 2.862, 13.01], [1.498, 8.148, 5.389], [10.365, 4.466, 8.977], [9.358, 1.606, 11.984], [6.758, 9.815, 5.758], [2.825, 8.132, 7.6], [5.817, 3.43, 9.854], [8.307, 6.558, 8.27], [2.994, 7.885, 5.992], [3.664, 8.136, 9.939], [2.97, 0.334, 9.933], [3.956, 3.378, 12.206], [8.932, 0.849, 6.809], [5.333, 9.543, 10.999], [9.318, 9.075, 5.491], [3.603, 5.219, 7.07], [0.397, 2.699, 7.061], [4.455, 2.186, 7.456], [5.073, 0.924, 6.619], [4.512, 3.834, 10.725], [0.694, 5.141, 11.414], [5.297, 2.321, 8.855], [10.45, 8.149, 7.599], [1.056, 3.74, 8.17], [7.74, 8.841, 11.822], [9.045, 8.014, 8.428], [8.076, 9.159, 7.85], [2.065, 5.669, 25.551], [9.986, 10.452, 19.595], [9.061, 5.668, 25.548], [9.013, 8.686, 20.204], [5.65, 6.87, 21.668], [3.78, 5.802, 21.471], [10.289, 6.972, 17.934], [6.94, 0.482, 21.453], [9.054, 2.859, 25.607], [2.06, 0.418, 25.557], [0.312, 1.71, 25.185], [0.316, 0.456, 23.602], [9.184, 3.541, 20.269], [9.067, 9.548, 24.088], [9.066, 0.42, 25.559], [0.311, 3.183, 23.799], [3.813, 6.958, 25.183], [7.663, 2.271, 20.81], [4.203, 9.653, 19.545], [5.562, 8.108, 25.61], [7.458, 5.993, 21.48], [5.558, 0.418, 25.544], [2.407, 8.66, 20.223], [7.32, 0.451, 23.601], [2.064, 4.296, 24.08], [9.045, 4.54, 21.982], [2.004, 4.748, 21.929], [1.927, 9.756, 21.926], [5.821, 3.324, 20.263], [5.667, 9.503, 21.933], [9.058, 4.294, 24.082], [7.299, 5.705, 23.601], [0.499, 6.27, 21.61], [3.828, 1.023, 19.103], [0.184, 2.271, 20.657], [5.556, 4.298, 24.084], [2.065, 2.86, 25.608], [9.09, 7.209, 21.768], [2.063, 8.11, 25.609], [1.967, 0.448, 19.764], [7.458, 7.356, 19.876], [4.973, 2.602, 18.403], [7.317, 8.429, 23.798], [7.388, 4.652, 19.837], [5.558, 5.666, 25.562], [9.026, 9.961, 21.886], [3.801, 0.449, 23.596], [10.273, 5.339, 19.935], [5.564, 9.54, 24.08], [5.555, 2.858, 25.608], [2.267, 7.22, 21.731], [3.814, 8.425, 23.791], [5.806, 8.228, 17.838], [3.808, 1.709, 25.177], [3.565, 4.05, 18.001], [3.81, 3.173, 23.783], [4.119, 4.491, 19.936], [7.312, 6.958, 25.185], [0.316, 8.429, 23.788], [0.317, 5.706, 23.596], [7.305, 3.178, 23.789], [0.389, 0.42, 21.388], [0.316, 6.962, 25.179], [2.064, 9.546, 24.082], [3.817, 5.702, 23.599], [5.656, 8.329, 20.226], [3.367, 4.65, 16.172], [0.741, 5.175, 16.203], [7.308, 1.712, 25.179], [9.068, 8.108, 25.611], [0.448, 7.995, 20.209], [5.637, 4.356, 21.962], [1.95, 5.396, 18.491], [8.492, 5.382, 17.379], [2.112, 8.636, 18.023], [2.406, 2.447, 18.282], [7.149, 4.329, 17.352], [0.614, 1.561, 18.591], [1.932, 10.399, 14.773], [7.985, 1.829, 12.909], [0.501, 2.534, 15.632], [2.853, 6.262, 15.233], [5.154, 1.456, 20.72], [8.383, 8.966, 17.273], [1.955, 8.136, 15.57], [4.636, 6.951, 15.006], [7.209, 9.847, 19.873], [0.631, 0.055, 17.048], [1.725, 6.635, 13.467], [7.61, 2.832, 18.005], [3.896, 7.245, 19.933], [9.254, 4.579, 14.749], [0.25, 5.375, 18.054], [3.453, 0.101, 17.034], [6.772, 9.204, 16.82], [5.653, 5.088, 17.758], [1.524, 8.777, 13.374], [1.583, 1.777, 13.958], [6.374, 0.315, 17.074], [2.037, 9.671, 16.583]]}, "structure_after_r2SCAN": {"cell_angstrom": [10.5, 10.5, 31.0], "elements": "Si Si O O O Si O Si Si O O Si O O Si O O O O O O Si O O Si Si Si Si O O O Si O O O O Si O Si O O O O O Si O O O Si O O Si O Si O O Si O O O Si O Si O O O O O Si O Si O O O O Hf O Hf O Hf O O Hf O Hf Hf O O Hf O O O Hf O Hf O Hf O O O Hf O Hf O Hf Hf O Hf O O O O O O O O O O O O Hf O O O O Hf Hf O O Hf O O O Hf Hf Hf O Hf O O Hf O O O O O O O Tc Sc O O O Sc O O O O O O O O O O Tc O Tc O Sc Sc O Tc", "tags": "0110110001000111101101101011110110011101111111001001001110100000110001002121111122221222211212122111112211122121112121212212121212222122211122111111111111111111111111111111", "positions_angstrom": [[5.265, 9.789, 6.445], [7.479, 5.874, 9.51], [0.999, 4.22, 13.812], [4.364, 3.748, 6.85], [8.602, 5.4, 10.603], [1.627, 5.29, 12.711], [2.082, 4.79, 7.5], [4.171, 7.804, 8.458], [0.012, 1.104, 7.172], [6.765, 8.962, 14.958], [4.382, 6.175, 8.178], [0.307, 8.926, 6.18], [2.952, 1.602, 7.655], [2.942, 9.389, 12.134], [9.235, 9.285, 11.282], [9.175, 0.397, 11.001], [7.603, 6.613, 14.284], [5.263, 8.869, 7.822], [-0.025, 1.395, 13.044], [10.331, 8.934, 12.391], [6.665, 4.502, 8.97], [6.325, 8.325, 11.301], [1.789, 2.916, 9.414], [0.81, 10.486, 6.283], [6.253, 7.542, 14.2], [8.231, 9.89, 6.417], [0.092, 4.083, 15.17], [7.683, 5.002, 14.281], [6.811, 2.763, 10.868], [9.865, 3.974, 18.144], [0.596, 0.721, 8.67], [6.78, 2.914, 12.462], [9.628, 3.032, 11.162], [3.448, 6.298, 5.809], [4.139, 8.991, 5.519], [7.23, 4.428, 12.877], [3.687, 9.582, 10.736], [3.224, 4.886, 12.692], [2.056, 1.378, 8.988], [6.604, 4.487, 15.459], [9.436, 8.378, 9.949], [5.731, 7.7, 12.692], [6.534, 7.072, 10.208], [2.776, 2.371, 12.432], [9.953, 4.49, 10.551], [5.245, 2.873, 13.002], [1.498, 8.148, 5.389], [10.365, 4.466, 8.977], [9.306, 1.666, 12.0], [6.758, 9.815, 5.758], [2.825, 8.132, 7.6], [5.791, 3.449, 9.842], [8.307, 6.558, 8.27], [2.994, 7.885, 5.992], [3.66, 8.139, 9.939], [2.972, 0.352, 9.932], [3.917, 3.453, 12.194], [8.932, 0.849, 6.809], [5.35, 9.591, 10.909], [9.318, 9.075, 5.491], [3.603, 5.219, 7.07], [0.397, 2.699, 7.061], [4.455, 2.186, 7.456], [5.073, 0.924, 6.619], [4.5, 3.907, 10.725], [0.686, 5.175, 11.408], [5.297, 2.321, 8.855], [10.45, 8.149, 7.599], [1.056, 3.74, 8.17], [7.739, 8.899, 11.782], [9.045, 8.014, 8.428], [8.076, 9.159, 7.85], [1.737, 6.163, 25.365], [9.623, 10.982, 19.332], [8.732, 6.162, 25.361], [8.67, 9.177, 19.922], [5.34, 7.353, 21.515], [3.464, 6.27, 21.292], [10.158, 7.377, 17.651], [6.664, 0.943, 21.292], [8.725, 3.353, 25.421], [1.731, 0.912, 25.371], [-0.017, 2.204, 24.999], [-0.013, 0.95, 23.415], [8.889, 3.966, 20.09], [8.739, 10.042, 23.901], [8.737, 0.914, 25.372], [-0.018, 3.677, 23.612], [3.484, 7.452, 24.997], [7.363, 2.739, 20.632], [3.881, 10.112, 19.422], [5.234, 8.602, 25.424], [7.138, 6.474, 21.287], [5.23, 0.912, 25.357], [2.087, 9.122, 20.077], [6.992, 0.945, 23.415], [1.735, 4.79, 23.894], [8.741, 5.027, 21.764], [1.654, 5.248, 21.7], [1.594, 10.237, 21.749], [5.527, 3.775, 20.125], [5.364, 9.991, 21.754], [8.73, 4.788, 23.895], [6.97, 6.199, 23.415], [0.172, 6.78, 21.449], [3.506, 1.478, 19.051], [-0.107, 2.734, 20.477], [5.227, 4.792, 23.898], [1.737, 3.354, 25.422], [8.766, 7.699, 21.522], [1.734, 8.604, 25.423], [1.605, 0.817, 19.552], [7.106, 7.819, 19.665], [4.696, 2.986, 18.254], [6.989, 8.923, 23.612], [7.078, 5.115, 19.624], [5.23, 6.16, 25.376], [8.701, 10.442, 21.656], [3.472, 0.943, 23.41], [9.982, 5.81, 19.707], [5.235, 10.034, 23.894], [5.227, 3.352, 25.422], [1.935, 7.707, 21.576], [3.485, 8.919, 23.604], [5.537, 8.859, 17.56], [3.479, 2.203, 24.991], [3.302, 4.409, 17.868], [3.481, 3.667, 23.596], [3.805, 4.912, 19.776], [6.984, 7.452, 24.999], [-0.013, 8.923, 23.602], [-0.011, 6.2, 23.41], [6.977, 3.672, 23.602], [0.056, 0.885, 21.177], [-0.013, 7.456, 24.993], [1.736, 10.04, 23.896], [3.488, 6.196, 23.413], [5.337, 8.803, 20.086], [3.045, 5.015, 16.026], [0.363, 5.368, 16.149], [6.98, 2.206, 24.993], [8.739, 8.602, 25.424], [0.129, 8.494, 19.96], [5.332, 4.85, 21.774], [1.744, 5.848, 18.324], [8.11, 5.954, 17.214], [2.049, 8.886, 17.853], [2.105, 2.877, 18.212], [6.838, 4.841, 17.223], [0.298, 1.913, 18.291], [1.909, 10.57, 14.641], [7.923, 1.873, 12.913], [0.523, 2.665, 15.731], [3.15, 6.584, 14.946], [4.839, 1.936, 20.616], [8.241, 9.256, 17.47], [2.199, 8.347, 15.43], [5.05, 6.992, 15.073], [6.871, 10.333, 19.684], [0.519, 0.224, 16.859], [1.724, 6.754, 13.39], [7.299, 3.336, 17.846], [3.59, 7.692, 19.782], [9.059, 4.335, 14.736], [0.069, 5.782, 17.931], [3.27, 0.533, 16.961], [6.778, 9.59, 16.666], [5.306, 5.52, 17.622], [1.519, 8.898, 13.322], [1.532, 1.943, 13.925], [6.536, 0.741, 16.602], [2.001, 9.941, 16.461]]}, "run_times": ["melt and quench of 2 cells with the learned potential PET-MAD, 64 runs (172 atoms): 2,296 to 7,483 s each on 4 vCPUs (AMD EPYC, Intel Xeon).", "r²SCAN relaxation, 128 runs (172 atoms): 174 to 1,281 s each on 16 vCPUs (AMD EPYC, Intel Xeon).", "HSE06 single point, 4 runs (172 atoms): 741 to 2,002 s each on 16 vCPUs (AMD EPYC, Intel Xeon)."]}